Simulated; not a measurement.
{"material": "WSi₂ on AlGaAs₂(110)", "family": "semiconductors under one contact", "design": {"semiconductor": "AlGaAs2", "face": "(110)", "contact": "WSi2"}, "name": "WSi₂ on AlGaAs₂(110)", "semiconductor": "AlGaAs2", "semiconductor_face": "(110)", "contact": "WSi2", "contact_structure": "MoSi₂ type", "contact_space_group": "I4/mmm", "spin": "none, so any magnetic order is left out", "terminating_element": null, "segregated_element": null, "method": "Periodic cells of alternating semiconductor and contact, each with two interfaces and its own orientation of the contact, which takes the strain. The learned potential PET-MAD chose each cell's endings and arrangement. Our DFT code then relaxed all but the semiconductor's middle in r²SCAN (PAW, 480 eV). A barrier joins r²SCAN's Fermi level to the bulk's HSE06 band edges through the electrostatic potential in that middle, with spin–orbit coupling in the valence edge. It and the interface energy are means of the cell's two interfaces. The interface energy is against the bulk semiconductor and the strained contact, whose strain energy is the learned potential's, at the chemical potentials given, which are in the middle of any range that is left free, and against the pure element for any added atoms. That with no reservoir has each cell at the potentials that favour it least, of those that the two crystals allow with the difference between the two mixed elements held as given. A relaxation has settled once its forces are under 0.12 eV/Å and the next step promises under 0.03 eV, or once they are under 0.35 eV/Å and two steps have gained under 0.03 eV.", "check_against_measurements": {"summary": "The calculated electron barriers were compared with 84 published values, for cleanly laid metals and a few silicides on 16 semiconductors, and their difference between two semiconductors under one contact was 0.42 eV off (root mean square), or 0.38 eV without two partly finished cases. Diamond, SiC, GaN and ZnO were then set aside, as their barriers had been 0.6 to 1.2 eV off in separate checks of changing the contact, and on the other eleven it was 0.30 eV off, against 0.58 eV for predicting none, with barriers that were 0.16 eV too low on average, and nearly 0.4 eV on ZnS, ZnTe and CdTe. The difference between two contacts on one III–V crystal was worse than predicting none, and so was that between two nitrides or other such compounds on Si or Ge. On Ge, counting a later comparison, six of the seven contacts that were calculated under 0.35 eV measure 0.49 to 0.60. The ordered alloys, InAs, GaSb, AlSb, AlP, BP, BAs, BeTe, CdSe, the polar faces of CdS, compound contacts on any of these but Si and Ge, hole barriers, interface energies and the effect of changing the face are unchecked.", "properties": {"electron barrier": {"bar": "missed, with an error in a change of 0.42 eV, against a bar of 0.40 and 1.50 for predicting no change, once two partly finished cases are counted", "least_change_taken_as_resolved": "0.45 eV"}}, "failed": {"a barrier's change between two contacts on one III–V crystal": "an error in a change of 0.22 eV, against a bar of 0.40 and 0.17 for predicting no change", "a barrier's change between two nitrides or other such compounds on Si or Ge": "an error in a change of 0.36 eV, against a bar of 0.40 and 0.26 for predicting no change"}}, "notes": ["arsenic's chemical potential is against its layers as r²SCAN relaxed them, which lie much further apart than in grey arsenic", "every interface is clean and at 0 K; the search lets the outer 3 to 4 Å of each crystal mix, which for a reactive metal can take up most or all of the contact, as that may be only 11 Å thick", "the search is short and can miss the lowest arrangement, and the barriers have no image lowering or band bending", "the k-mesh is shifted to leave out the zone's centre, so states at a band's very edge aren't sampled; a negative barrier means that the Fermi level lies in the band, and its size is rough", "VASP supplied the band edges' small steps from the k-mesh to the true extrema, and the spin–orbit shift", "the two mixed elements' chemical potentials differ as the energies of formation of AlAs and GaAs do, or as nearly as the contact allows", "AlGaAs₂ is an ordered crystal, which stands for the alloy with equal parts", "a parent compound's calculated gap is 0.2 to 0.4 eV too narrow, so this crystal's is probably narrower than the real alloy's"], "electron_barrier_eV": 0.87, "hole_barrier_eV": 0.87, "hse06_band_gap_eV": 1.74, "interface_energy_J_per_m2": 1.96, "interface_energy_with_no_reservoir_J_per_m2": 1.97, "values_are": "means over the cells", "cells_without_a_result": 0, "barrier_standard_error_eV": 0.07, "barrier_standard_error_is": "from the 0.14 eV by which such a contact's cells usually scatter", "chemical_potentials_against_the_elements_eV": {"Al": -0.79, "Ga": -0.45, "As": -0.45, "W": -0.47, "Si": -0.23}, "cells": [{"contact_face": "(001)", "contact_strains_percent": [2.0, -3.9], "area_angstrom2": 91.0, "formula": "Al28As61Ga32Si71W36", "electron_barrier_eV": 0.79, "hole_barrier_eV": 0.95, "interface_energy_J_per_m2": 1.94, "k_mesh": [4, 4, 1], "largest_force_eV_per_angstrom": 0.062, "relaxation_settled": true, "thickest_mixed_layer_angstrom": 0.0, "contact_atoms": 107, "contact_atoms_over_3.6_angstrom_from_the_semiconductors": 86, "structure_from_the_learned_potential": {"lattice_angstrom": [[8.029, 5.667, 0.0], [-8.029, 5.667, 0.0], [4.896, 1.646, 47.131]], "species": ["Si", "Si", "Si", "Si", "Si", "Si", "Si", "Si", "Si", "W", "W", "W", "W", "W", "W", "W", "W", "W", "Si", "Si", "Si", "Si", "Si", "Si", "Si", "Si", "As", "Ga", "As", "As", "Ga", "As", "Ga", "As", "Ga", "Al", "Al", "Al", "As", "As", "As", "Al", "As", "As", "As", "As", "As", "Ga", "Ga", "Ga", "Ga", "Al", "Al", "Al", "Al", "As", "As", "As", "As", "Ga", "As", "Ga", "As", "Ga", "As", "Ga", "As", "Al", "Al", "Al", "Al", "As", "As", "As", "As", "Ga", "As", "Ga", "As", "Ga", "As", "Ga", "As", "Al", "Al", "Al", "Al", "As", "As", "As", "As", "Ga", "As", "Ga", "As", "Ga", "As", "Ga", "As", "Al", "Al", "Al", "Al", "As", "As", "As", "As", "Ga", "As", "Ga", "As", "Ga", "As", "Ga", "As", "As", "As", "As", "As", "Al", "Al", "Al", "Al", "Ga", "Ga", "Ga", "Ga", "As", "As", "As", "As", "As", "As", "Al", "Al", "As", "Al", "As", "Al", "Ga", "Ga", "As", "As", "Ga", "As", "Ga", "As", "Si", "Si", "Si", "Si", "Si", "Si", "Si", "Si", "Si", "W", "W", "W", "W", "W", "W", "W", "W", "W", "Si", "Si", "Si", "Si", "Si", "Si", "Si", "Si", "Si", "Si", "Si", "Si", "Si", "Si", "Si", "Si", "Si", "Si", "W", "W", "W", "W", "W", "W", "W", "W", "W", "Si", "Si", "Si", "Si", "Si", "Si", "Si", "Si", "Si", "Si", "Si", "Si", "Si", "Si", "Si", "Si", "Si", "Si", "W", "W", "W", "W", "W", "W", "W", "W", "W", "Si", "Si", "Si", "Si", "Si", "Si", "Si", "Si", "Si"], "cartesian_positions_angstrom": [[6.802, 6.476, -19.04], [-2.105, 7.739, -19.029], [1.473, 2.704, -19.023], [0.539, 9.609, -19.022], [2.331, 7.112, -19.009], [4.116, 4.588, -19.008], [-0.321, 5.216, -19.0], [-3.014, 3.34, -18.917], [-4.789, 5.876, -18.907], [-7.057, 6.159, -17.816], [-2.504, 5.583, -17.774], [-4.316, 8.117, -17.776], [2.704, 9.306, -17.763], [4.548, 6.771, -17.758], [-1.689, 9.921, -17.751], [0.104, 7.431, -17.739], [1.891, 4.906, -17.728], [-0.727, 3.003, -17.717], [6.829, 6.395, -16.523], [1.549, 2.598, -16.43], [2.345, 7.168, -16.409], [-2.142, 7.724, -16.402], [-0.339, 5.16, -16.395], [0.544, 9.709, -16.358], [4.127, 4.601, -16.347], [-2.545, 2.674, -15.94], [-3.9, 4.563, -15.857], [0.22, 11.056, -14.204], [1.879, 1.586, -14.15], [6.048, 6.891, -14.027], [-0.075, 5.698, -14.06], [2.09, 6.921, -14.033], [4.041, 5.398, -14.036], [-2.015, 7.247, -14.007], [-4.069, 5.924, -13.881], [2.057, 8.486, -12.104], [-1.976, 2.827, -12.072], [1.953, 2.854, -12.036], [-0.026, 4.278, -12.061], [-4.001, 4.271, -12.056], [0.057, 9.901, -12.039], [-1.978, 8.563, -11.979], [4.002, 4.18, -11.95], [2.011, 7.094, -10.071], [6.024, 7.081, -10.062], [-6.017, 7.082, -10.05], [-2.002, 7.08, -10.032], [0.018, 11.335, -10.035], [-0.001, 5.671, -10.03], [-4.008, 5.648, -10.016], [4.006, 5.675, -10.012], [2.005, 8.494, -8.039], [-2.001, 2.826, -8.037], [2.01, 2.829, -8.033], [-2.007, 8.498, -8.026], [0.004, 4.239, -8.033], [-0.0, 9.907, -8.034], [4.016, 4.241, -8.021], [-4.013, 4.231, -8.02], [-4.015, 5.667, -6.022], [2.007, 7.089, -6.022], [8.029, 5.667, -6.022], [-2.007, 7.089, -6.022], [0.0, 5.667, -6.022], [-2.007, 1.422, -6.022], [4.015, 5.667, -6.022], [2.007, 1.422, -6.022], [2.007, 8.5, -4.015], [-2.007, 8.5, -4.015], [-2.007, 2.833, -4.015], [2.007, 2.833, -4.015], [-4.015, 4.245, -4.015], [0.0, 9.911, -4.015], [0.0, 4.245, -4.015], [4.015, 4.245, -4.015], [-4.015, 5.667, -2.007], [2.007, 7.089, -2.007], [8.029, 5.667, -2.007], [-2.007, 7.089, -2.007], [0.0, 5.667, -2.007], [-2.007, 1.422, -2.007], [4.015, 5.667, -2.007], [2.007, 1.422, -2.007], [2.007, 8.5, 0.0], [-2.007, 8.5, 0.0], [-2.007, 2.833, 0.0], [2.007, 2.833, 0.0], [-4.015, 4.245, 0.0], [0.0, 9.911, 0.0], [0.0, 4.245, 0.0], [4.015, 4.245, 0.0], [-4.015, 5.667, 2.007], [2.007, 7.089, 2.007], [8.029, 5.667, 2.007], [-2.007, 7.089, 2.007], [0.0, 5.667, 2.007], [-2.007, 1.422, 2.007], [4.015, 5.667, 2.007], [2.007, 1.422, 2.007], [2.007, 8.5, 4.015], [-2.007, 8.5, 4.015], [-2.007, 2.833, 4.015], [2.007, 2.833, 4.015], [-4.015, 4.245, 4.015], [0.0, 9.911, 4.015], [0.0, 4.245, 4.015], [4.015, 4.245, 4.015], [-4.015, 5.667, 6.022], [2.007, 7.089, 6.022], [8.029, 5.667, 6.022], [-2.007, 7.089, 6.022], [0.0, 5.667, 6.022], [-2.007, 1.422, 6.022], [4.015, 5.667, 6.022], [2.007, 1.422, 6.022], [4.016, 4.243, 8.012], [-0.012, 9.908, 8.023], [0.001, 4.233, 8.027], [-4.017, 4.238, 8.056], [-2.018, 8.498, 8.018], [2.014, 2.827, 8.027], [2.003, 8.5, 8.034], [-2.01, 2.822, 8.056], [4.024, 5.682, 9.996], [-0.026, 5.688, 10.006], [-0.004, 11.343, 10.017], [-4.013, 5.623, 10.1], [-2.03, 7.077, 10.017], [-6.024, 7.067, 10.031], [2.022, 7.074, 10.038], [6.017, 7.114, 10.115], [3.992, 4.191, 11.923], [0.08, 9.814, 11.933], [1.918, 2.914, 11.943], [-2.003, 8.551, 11.961], [-0.07, 4.307, 12.03], [2.082, 8.459, 12.061], [-4.015, 4.281, 12.215], [-1.989, 2.814, 12.203], [-0.091, 5.741, 14.002], [4.064, 5.404, 14.01], [2.098, 6.917, 13.987], [-2.081, 7.235, 13.997], [-4.203, 5.988, 14.022], [1.723, 1.665, 13.999], [0.197, 10.998, 14.037], [6.165, 6.72, 14.024], [0.513, 9.786, 16.256], [1.506, 2.67, 16.3], [4.116, 4.649, 16.323], [-2.123, 7.821, 16.338], [-0.304, 5.269, 16.355], [2.276, 7.214, 16.352], [6.682, 6.646, 16.368], [-4.735, 5.849, 16.384], [-3.015, 3.4, 16.424], [-1.701, 10.039, 17.677], [1.89, 4.966, 17.686], [0.09, 7.517, 17.69], [-4.34, 8.117, 17.69], [2.756, 9.386, 17.698], [-0.765, 3.101, 17.7], [-7.042, 6.238, 17.707], [-2.539, 5.61, 17.736], [4.514, 6.872, 17.739], [0.538, 9.706, 18.927], [4.113, 4.661, 18.942], [1.448, 2.774, 18.943], [-0.322, 5.306, 18.953], [-2.126, 7.823, 18.951], [2.303, 7.177, 18.956], [-4.806, 5.925, 18.954], [6.785, 6.557, 18.953], [-3.018, 3.406, 18.962], [-2.568, 5.615, 20.269], [-0.784, 3.094, 20.263], [-7.039, 6.239, 20.259], [2.767, 9.388, 20.262], [4.55, 6.867, 20.269], [-1.688, 10.022, 20.258], [0.096, 7.508, 20.264], [1.888, 4.976, 20.263], [-4.357, 8.129, 20.261], [-4.807, 5.928, 21.579], [-3.024, 3.409, 21.579], [6.787, 6.559, 21.578], [0.54, 9.706, 21.579], [2.322, 7.186, 21.582], [4.11, 4.666, 21.583], [-2.13, 7.82, 21.582], [-0.341, 5.3, 21.585], [1.441, 2.78, 21.579], [-2.574, 5.612, 22.866], [-0.792, 3.095, 22.865], [-7.038, 6.242, 22.864], [2.774, 9.388, 22.863], [4.558, 6.871, 22.867], [-1.686, 10.02, 22.867], [0.1, 7.502, 22.876], [1.884, 4.982, 22.876], [-4.36, 8.129, 22.867], [-4.808, 5.926, 24.2], [-3.024, 3.406, 24.201], [6.79, 6.556, 24.202], [0.545, 9.703, 24.206], [2.328, 7.184, 24.213], [4.113, 4.666, 24.209], [-2.129, 7.814, 24.209], [-0.346, 5.299, 24.213], [1.437, 2.78, 24.206], [-7.041, 6.244, 25.485], [2.778, 9.391, 25.484], [4.562, 6.87, 25.49], [-1.685, 10.022, 25.491], [0.102, 7.504, 25.505], [1.882, 4.982, 25.511], [-4.367, 8.132, 25.492], [-2.585, 5.609, 25.484], [-0.798, 3.093, 25.489], [-4.818, 5.923, 26.799], [-3.022, 3.401, 26.807], [6.793, 6.556, 26.81], [0.556, 9.701, 26.81], [2.326, 7.177, 26.818], [4.108, 4.672, 26.816], [-2.121, 7.808, 26.803], [-0.343, 5.306, 26.82], [1.429, 2.79, 26.811]]}, "structure_relaxed_in_r2scan": {"lattice_angstrom": [[8.029, 5.667, 0.0], [-8.029, 5.667, 0.0], [4.939, 1.625, 47.132]], "species": ["Si", "Si", "Si", "Si", "Si", "Si", "Si", "Si", "Si", "W", "W", "W", "W", "W", "W", "W", "W", "W", "Si", "Si", "Si", "Si", "Si", "Si", "Si", "Si", "As", "Ga", "As", "As", "Ga", "As", "Ga", "As", "Ga", "Al", "Al", "Al", "As", "As", "As", "Al", "As", "As", "As", "As", "As", "Ga", "Ga", "Ga", "Ga", "Al", "Al", "Al", "Al", "As", "As", "As", "As", "Ga", "As", "Ga", "As", "Ga", "As", "Ga", "As", "Al", "Al", "Al", "Al", "As", "As", "As", "As", "Ga", "As", "Ga", "As", "Ga", "As", "Ga", "As", "Al", "Al", "Al", "Al", "As", "As", "As", "As", "Ga", "As", "Ga", "As", "Ga", "As", "Ga", "As", "Al", "Al", "Al", "Al", "As", "As", "As", "As", "Ga", "As", "Ga", "As", "Ga", "As", "Ga", "As", "As", "As", "As", "As", "Al", "Al", "Al", "Al", "Ga", "Ga", "Ga", "Ga", "As", "As", "As", "As", "As", "As", "Al", "Al", "As", "Al", "As", "Al", "Ga", "Ga", "As", "As", "Ga", "As", "Ga", "As", "Si", "Si", "Si", "Si", "Si", "Si", "Si", "Si", "Si", "W", "W", "W", "W", "W", "W", "W", "W", "W", "Si", "Si", "Si", "Si", "Si", "Si", "Si", "Si", "Si", "Si", "Si", "Si", "Si", "Si", "Si", "Si", "Si", "Si", "W", "W", "W", "W", "W", "W", "W", "W", "W", "Si", "Si", "Si", "Si", "Si", "Si", "Si", "Si", "Si", "Si", "Si", "Si", "Si", "Si", "Si", "Si", "Si", "Si", "W", "W", "W", "W", "W", "W", "W", "W", "W", "Si", "Si", "Si", "Si", "Si", "Si", "Si", "Si", "Si"], "cartesian_positions_angstrom": [[6.782, 6.477, -19.04], [-2.148, 7.727, -19.027], [1.427, 2.724, -19.012], [0.514, 9.616, -19.022], [2.306, 7.153, -19.008], [4.088, 4.616, -19.007], [-0.384, 5.224, -18.987], [-3.048, 3.358, -18.916], [-4.829, 5.903, -18.924], [-7.087, 6.173, -17.816], [-2.559, 5.578, -17.755], [-4.368, 8.148, -17.789], [2.682, 9.338, -17.757], [4.538, 6.792, -17.751], [-1.707, 9.898, -17.755], [0.073, 7.454, -17.724], [1.835, 4.944, -17.738], [-0.756, 2.994, -17.689], [6.81, 6.33, -16.507], [1.531, 2.573, -16.392], [2.391, 7.21, -16.406], [-2.223, 7.732, -16.387], [-0.412, 5.106, -16.364], [0.521, 9.766, -16.333], [4.134, 4.614, -16.338], [-2.526, 2.609, -15.885], [-3.914, 4.51, -15.819], [0.293, 11.001, -14.185], [1.894, 1.592, -14.128], [6.098, 6.838, -14.003], [-0.069, 5.699, -14.071], [2.106, 6.923, -14.051], [4.063, 5.385, -14.043], [-2.008, 7.265, -14.021], [-4.05, 5.932, -13.885], [2.072, 8.477, -12.104], [-1.962, 2.833, -12.068], [1.959, 2.86, -12.028], [-0.017, 4.289, -12.056], [-3.99, 4.27, -12.054], [0.078, 9.898, -12.002], [-1.973, 8.574, -11.988], [4.006, 4.19, -11.938], [2.02, 7.092, -10.065], [6.033, 7.082, -10.057], [-6.005, 7.083, -10.041], [-1.992, 7.087, -10.034], [0.031, 11.341, -10.02], [0.004, 5.676, -10.031], [-3.993, 5.653, -10.018], [4.013, 5.677, -10.008], [2.01, 8.497, -8.042], [-1.995, 2.83, -8.038], [2.019, 2.833, -8.031], [-2.003, 8.5, -8.028], [0.011, 4.247, -8.033], [0.004, 9.913, -8.024], [4.023, 4.249, -8.016], [-4.007, 4.239, -8.019], [-4.015, 5.667, -6.022], [2.007, 7.089, -6.022], [8.029, 5.667, -6.022], [-2.007, 7.089, -6.022], [0.0, 5.667, -6.022], [-2.007, 1.422, -6.022], [4.015, 5.667, -6.022], [2.007, 1.422, -6.022], [2.007, 8.5, -4.015], [-2.007, 8.5, -4.015], [-2.007, 2.833, -4.015], [2.007, 2.833, -4.015], [-4.015, 4.245, -4.015], [0.0, 9.911, -4.015], [0.0, 4.245, -4.015], [4.015, 4.245, -4.015], [-4.015, 5.667, -2.007], [2.007, 7.089, -2.007], [8.029, 5.667, -2.007], [-2.007, 7.089, -2.007], [0.0, 5.667, -2.007], [-2.007, 1.422, -2.007], [4.015, 5.667, -2.007], [2.007, 1.422, -2.007], [2.007, 8.5, 0.0], [-2.007, 8.5, 0.0], [-2.007, 2.833, 0.0], [2.007, 2.833, 0.0], [-4.015, 4.245, 0.0], [0.0, 9.911, 0.0], [0.0, 4.245, 0.0], [4.015, 4.245, 0.0], [-4.015, 5.667, 2.007], [2.007, 7.089, 2.007], [8.029, 5.667, 2.007], [-2.007, 7.089, 2.007], [0.0, 5.667, 2.007], [-2.007, 1.422, 2.007], [4.015, 5.667, 2.007], [2.007, 1.422, 2.007], [2.007, 8.5, 4.015], [-2.007, 8.5, 4.015], [-2.007, 2.833, 4.015], [2.007, 2.833, 4.015], [-4.015, 4.245, 4.015], [0.0, 9.911, 4.015], [0.0, 4.245, 4.015], [4.015, 4.245, 4.015], [-4.015, 5.667, 6.022], [2.007, 7.089, 6.022], [8.029, 5.667, 6.022], [-2.007, 7.089, 6.022], [0.0, 5.667, 6.022], [-2.007, 1.422, 6.022], [4.015, 5.667, 6.022], [2.007, 1.422, 6.022], [4.018, 4.249, 8.008], [-0.01, 9.915, 8.017], [0.003, 4.241, 8.025], [-4.015, 4.247, 8.049], [-2.016, 8.502, 8.019], [2.015, 2.831, 8.03], [2.005, 8.503, 8.038], [-2.008, 2.827, 8.057], [4.025, 5.688, 9.987], [-0.024, 5.69, 10.006], [-0.003, 11.354, 10.006], [-4.011, 5.628, 10.094], [-2.027, 7.079, 10.014], [-6.02, 7.073, 10.033], [2.021, 7.074, 10.036], [6.016, 7.118, 10.114], [3.995, 4.199, 11.91], [0.084, 9.816, 11.906], [1.923, 2.92, 11.956], [-2.003, 8.557, 11.959], [-0.072, 4.306, 12.021], [2.085, 8.457, 12.064], [-4.01, 4.281, 12.196], [-1.99, 2.81, 12.215], [-0.093, 5.725, 14.007], [4.078, 5.4, 14.002], [2.106, 6.912, 13.989], [-2.074, 7.246, 13.994], [-4.166, 5.929, 14.06], [1.754, 1.659, 14.01], [0.211, 10.968, 14.026], [6.181, 6.713, 14.02], [0.455, 9.789, 16.208], [1.568, 2.67, 16.253], [4.161, 4.555, 16.261], [-2.142, 7.917, 16.288], [-0.251, 5.236, 16.337], [2.218, 7.188, 16.345], [6.667, 6.635, 16.37], [-4.716, 5.813, 16.393], [-3.011, 3.456, 16.304], [-1.69, 10.041, 17.655], [1.923, 4.938, 17.669], [0.073, 7.526, 17.663], [-4.326, 8.108, 17.67], [2.711, 9.366, 17.689], [-0.71, 3.092, 17.683], [-7.044, 6.236, 17.685], [-2.516, 5.612, 17.72], [4.496, 6.878, 17.709], [0.524, 9.702, 18.925], [4.126, 4.659, 18.927], [1.474, 2.762, 18.939], [-0.299, 5.297, 18.94], [-2.122, 7.827, 18.946], [2.284, 7.162, 18.952], [-4.793, 5.917, 18.947], [6.775, 6.558, 18.948], [-3.012, 3.404, 18.908], [-2.56, 5.598, 20.25], [-0.781, 3.093, 20.249], [-7.034, 6.234, 20.253], [2.777, 9.378, 20.251], [4.553, 6.874, 20.246], [-1.684, 10.02, 20.254], [0.098, 7.502, 20.252], [1.898, 4.968, 20.253], [-4.347, 8.123, 20.256], [-4.802, 5.92, 21.56], [-3.018, 3.402, 21.562], [6.793, 6.554, 21.561], [0.541, 9.699, 21.567], [2.328, 7.178, 21.57], [4.116, 4.66, 21.568], [-2.119, 7.814, 21.57], [-0.328, 5.294, 21.571], [1.452, 2.772, 21.572], [-2.567, 5.606, 22.861], [-0.786, 3.089, 22.861], [-7.035, 6.236, 22.863], [2.779, 9.38, 22.861], [4.563, 6.864, 22.863], [-1.68, 10.015, 22.866], [0.106, 7.495, 22.871], [1.892, 4.977, 22.872], [-4.352, 8.126, 22.863], [-4.801, 5.915, 24.19], [-3.016, 3.396, 24.187], [6.794, 6.553, 24.193], [0.552, 9.705, 24.196], [2.338, 7.182, 24.201], [4.121, 4.663, 24.201], [-2.126, 7.81, 24.197], [-0.341, 5.292, 24.202], [1.443, 2.776, 24.198], [-7.034, 6.243, 25.48], [2.784, 9.38, 25.479], [4.573, 6.864, 25.49], [-1.68, 10.017, 25.478], [0.11, 7.499, 25.503], [1.892, 4.976, 25.508], [-4.359, 8.123, 25.486], [-2.573, 5.602, 25.479], [-0.793, 3.084, 25.488], [-4.812, 5.917, 26.795], [-3.017, 3.395, 26.811], [6.793, 6.554, 26.816], [0.554, 9.699, 26.806], [2.33, 7.166, 26.818], [4.115, 4.659, 26.817], [-2.11, 7.808, 26.802], [-0.331, 5.303, 26.811], [1.438, 2.789, 26.811]]}}, {"contact_face": "(110)", "contact_strains_percent": [2.3, 0.4], "area_angstrom2": 91.0, "formula": "Al28As52Ga24Si60W30", "electron_barrier_eV": 1.01, "hole_barrier_eV": 0.73, "interface_energy_J_per_m2": 1.96, "k_mesh": [4, 2, 1], "largest_force_eV_per_angstrom": 0.064, "relaxation_settled": true, "thickest_mixed_layer_angstrom": 0.0, "contact_atoms": 90, "contact_atoms_over_3.6_angstrom_from_the_semiconductors": 60, "structure_from_the_learned_potential": {"lattice_angstrom": [[-8.029, 0.0, 0.0], [-4.015, -11.333, 0.0], [1.993, 1.119, 39.995]], "species": ["Si", "Si", "Si", "Si", "Si", "Si", "Si", "Si", "Si", "Si", "W", "W", "W", "W", "W", "Si", "Si", "W", "W", "W", "Si", "W", "Si", "Si", "Si", "Si", "Si", "W", "Si", "Si", "Al", "As", "Al", "Al", "Al", "As", "As", "As", "As", "As", "As", "Ga", "Ga", "Ga", "As", "Ga", "Al", "Al", "Al", "Al", "As", "As", "As", "As", "Ga", "As", "Ga", "As", "Ga", "As", "Ga", "As", "Al", "Al", "Al", "Al", "As", "As", "As", "As", "Ga", "As", "Ga", "As", "Ga", "As", "Ga", "As", "Al", "Al", "Al", "Al", "As", "As", "As", "As", "Ga", "As", "Ga", "As", "Ga", "As", "Ga", "As", "Al", "Al", "Al", "Al", "As", "As", "As", "As", "Ga", "As", "Ga", "As", "Ga", "As", "Ga", "As", "As", "As", "As", "As", "Al", "Al", "Al", "Al", "Ga", "As", "Ga", "Ga", "Ga", "As", "As", "As", "As", "As", "As", "Al", "Al", "Al", "As", "Al", "Si", "Si", "W", "Si", "Si", "Si", "Si", "Si", "W", "Si", "W", "W", "W", "Si", "Si", "W", "W", "W", "W", "W", "Si", "Si", "Si", "Si", "Si", "Si", "Si", "Si", "Si", "Si", "Si", "Si", "Si", "Si", "Si", "W", "W", "W", "W", "W", "Si", "Si", "Si", "Si", "Si", "Si", "Si", "Si", "Si", "Si", "W", "W", "W", "W", "W", "Si", "Si", "Si", "Si", "Si"], "cartesian_positions_angstrom": [[-2.642, -3.926, -16.619], [-10.68, -8.466, -16.618], [-6.662, -10.723, -16.618], [-3.979, -1.641, -16.618], [-7.975, -3.908, -16.596], [-6.66, -1.656, -16.594], [-3.969, -10.71, -16.59], [-3.965, -6.167, -16.598], [-6.649, -6.182, -16.596], [-7.984, -8.443, -16.6], [-9.327, -10.71, -16.66], [-9.336, -6.16, -16.654], [-5.296, -3.935, -16.639], [-5.328, -8.459, -16.639], [-1.301, -1.637, -16.632], [-9.98, -7.303, -14.476], [-1.939, -2.789, -14.476], [-11.319, -9.543, -14.435], [-7.288, -2.794, -14.426], [-3.369, -0.548, -14.44], [-4.679, -7.31, -14.4], [-7.322, -7.303, -14.423], [-4.659, -2.808, -14.399], [-6.009, -0.463, -14.367], [-5.983, -9.629, -14.343], [-8.675, -9.642, -14.326], [-8.656, -5.064, -14.293], [-3.297, -5.064, -14.315], [-5.979, -5.021, -14.276], [-0.659, -0.453, -14.15], [-5.676, -8.284, -12.146], [-8.431, -1.735, -12.102], [-10.17, -8.644, -12.075], [-6.06, -2.781, -12.061], [-2.526, -3.252, -12.041], [-3.712, -6.646, -11.988], [-4.043, -1.324, -11.976], [-7.987, -7.346, -11.897], [-5.892, -9.875, -10.201], [-6.07, -4.211, -10.058], [-10.059, -9.963, -10.017], [-8.001, -0.09, -10.085], [-8.03, -5.699, -10.072], [-3.948, 0.102, -10.04], [-2.002, -4.289, -9.917], [-4.051, -5.567, -9.854], [-6.017, -8.552, -8.078], [-10.047, -8.507, -8.03], [-6.015, -2.815, -8.031], [-2.005, -2.804, -7.996], [-3.999, -1.384, -8.053], [-8.019, -7.119, -8.046], [-8.027, -1.431, -8.028], [-4.043, -7.122, -7.99], [-8.029, -5.667, -6.022], [-10.037, -9.911, -6.022], [-4.015, -5.667, -6.022], [-6.022, -9.911, -6.022], [-4.015, 0.0, -6.022], [-6.022, -4.245, -6.022], [0.0, 0.0, -6.022], [-2.007, -4.245, -6.022], [-10.037, -8.5, -4.015], [-6.022, -8.5, -4.015], [-6.022, -2.833, -4.015], [-2.007, -2.833, -4.015], [-8.029, -7.089, -4.015], [-4.015, -7.089, -4.015], [-4.015, -1.422, -4.015], [-8.029, -1.422, -4.015], [-8.029, -5.667, -2.007], [-10.037, -9.911, -2.007], [-4.015, -5.667, -2.007], [-6.022, -9.911, -2.007], [-4.015, 0.0, -2.007], [-6.022, -4.245, -2.007], [0.0, 0.0, -2.007], [-2.007, -4.245, -2.007], [-10.037, -8.5, 0.0], [-6.022, -8.5, 0.0], [-6.022, -2.833, 0.0], [-2.007, -2.833, 0.0], [-8.029, -7.089, 0.0], [-4.015, -7.089, 0.0], [-4.015, -1.422, 0.0], [-8.029, -1.422, 0.0], [-8.029, -5.667, 2.007], [-10.037, -9.911, 2.007], [-4.015, -5.667, 2.007], [-6.022, -9.911, 2.007], [-4.015, 0.0, 2.007], [-6.022, -4.245, 2.007], [0.0, 0.0, 2.007], [-2.007, -4.245, 2.007], [-10.037, -8.5, 4.015], [-6.022, -8.5, 4.015], [-6.022, -2.833, 4.015], [-2.007, -2.833, 4.015], [-8.029, -7.089, 4.015], [-4.015, -7.089, 4.015], [-4.015, -1.422, 4.015], [-8.029, -1.422, 4.015], [-8.029, -5.667, 6.022], [-10.037, -9.911, 6.022], [-4.015, -5.667, 6.022], [-6.022, -9.911, 6.022], [-4.015, 0.0, 6.022], [-6.022, -4.245, 6.022], [0.0, 0.0, 6.022], [-2.007, -4.245, 6.022], [-8.062, -7.122, 7.991], [-4.016, -1.428, 8.03], [-4.009, -7.122, 8.045], [-8.018, -1.384, 8.053], [-6.023, -2.803, 7.996], [-2.006, -2.813, 8.029], [-6.038, -8.508, 8.03], [-10.036, -8.553, 8.077], [-8.074, -5.566, 9.852], [-6.024, -4.289, 9.918], [-7.975, 0.101, 10.038], [-4.022, -5.697, 10.064], [-3.993, -0.089, 10.088], [-6.054, -9.962, 10.023], [-2.063, -4.211, 10.054], [-9.919, -9.878, 10.201], [-3.981, -7.337, 11.896], [-8.073, -1.329, 11.971], [-7.743, -6.647, 11.982], [-6.553, -3.253, 12.041], [-2.06, -2.784, 12.059], [-6.164, -8.638, 12.079], [-4.432, -1.733, 12.104], [-9.706, -8.279, 12.138], [-4.688, -0.454, 14.155], [-1.979, -5.027, 14.278], [-7.321, -5.068, 14.316], [-4.652, -5.068, 14.298], [-4.669, -9.647, 14.329], [-10.011, -9.629, 14.336], [-2.007, -0.469, 14.368], [-8.687, -2.815, 14.399], [-3.319, -7.307, 14.421], [-8.704, -7.318, 14.399], [-7.396, -0.554, 14.437], [-3.285, -2.797, 14.423], [-7.313, -9.544, 14.436], [-5.967, -2.792, 14.472], [-5.977, -7.309, 14.478], [-5.328, -1.644, 16.629], [-9.356, -8.466, 16.637], [-9.324, -3.941, 16.639], [-5.335, -6.167, 16.654], [-5.326, -10.717, 16.659], [-3.983, -8.449, 16.597], [-2.65, -6.19, 16.597], [-7.993, -6.173, 16.595], [-2.66, -1.664, 16.593], [-7.998, -10.716, 16.588], [-3.973, -3.915, 16.593], [-8.007, -1.647, 16.615], [-10.691, -10.731, 16.615], [-6.68, -8.473, 16.62], [-6.671, -3.934, 16.619], [-5.985, -2.772, 18.865], [-1.974, -5.048, 18.87], [-10.006, -9.581, 18.87], [-5.988, -7.31, 18.873], [-1.978, -0.515, 18.866], [-7.336, -5.055, 18.875], [-3.323, -7.319, 18.872], [-7.337, -0.524, 18.879], [-7.342, -9.589, 18.871], [-3.32, -2.789, 18.867], [-4.666, -0.529, 18.868], [-8.679, -2.799, 18.874], [-8.682, -7.332, 18.871], [-4.662, -5.061, 18.876], [-4.665, -9.596, 18.871], [-7.994, -1.642, 21.129], [-3.981, -3.915, 21.122], [-3.984, -8.448, 21.12], [-7.995, -6.18, 21.122], [-7.999, -10.718, 21.124], [-9.345, -3.924, 21.12], [-5.33, -6.188, 21.124], [-5.332, -10.726, 21.116], [-9.348, -8.458, 21.124], [-5.326, -1.658, 21.126], [-10.687, -10.731, 21.131], [-2.659, -1.669, 21.12], [-2.66, -6.201, 21.125], [-6.668, -3.929, 21.12], [-6.672, -8.466, 21.123]]}, "structure_relaxed_in_r2scan": {"lattice_angstrom": [[-8.029, 0.0, 0.0], [-4.015, -11.333, 0.0], [1.963, 1.137, 40.007]], "species": ["Si", "Si", "Si", "Si", "Si", "Si", "Si", "Si", "Si", "Si", "W", "W", "W", "W", "W", "Si", "Si", "W", "W", "W", "Si", "W", "Si", "Si", "Si", "Si", "Si", "W", "Si", "Si", "Al", "As", "Al", "Al", "Al", "As", "As", "As", "As", "As", "As", "Ga", "Ga", "Ga", "As", "Ga", "Al", "Al", "Al", "Al", "As", "As", "As", "As", "Ga", "As", "Ga", "As", "Ga", "As", "Ga", "As", "Al", "Al", "Al", "Al", "As", "As", "As", "As", "Ga", "As", "Ga", "As", "Ga", "As", "Ga", "As", "Al", "Al", "Al", "Al", "As", "As", "As", "As", "Ga", "As", "Ga", "As", "Ga", "As", "Ga", "As", "Al", "Al", "Al", "Al", "As", "As", "As", "As", "Ga", "As", "Ga", "As", "Ga", "As", "Ga", "As", "As", "As", "As", "As", "Al", "Al", "Al", "Al", "Ga", "As", "Ga", "Ga", "Ga", "As", "As", "As", "As", "As", "As", "Al", "Al", "Al", "As", "Al", "Si", "Si", "W", "Si", "Si", "Si", "Si", "Si", "W", "Si", "W", "W", "W", "Si", "Si", "W", "W", "W", "W", "W", "Si", "Si", "Si", "Si", "Si", "Si", "Si", "Si", "Si", "Si", "Si", "Si", "Si", "Si", "Si", "W", "W", "W", "W", "W", "Si", "Si", "Si", "Si", "Si", "Si", "Si", "Si", "Si", "Si", "W", "W", "W", "W", "W", "Si", "Si", "Si", "Si", "Si"], "cartesian_positions_angstrom": [[-2.577, -3.944, -16.598], [-10.609, -8.477, -16.615], [-6.598, -10.732, -16.603], [-3.925, -1.653, -16.61], [-7.908, -3.926, -16.602], [-6.598, -1.668, -16.596], [-3.893, -10.732, -16.61], [-3.896, -6.18, -16.574], [-6.589, -6.198, -16.6], [-7.916, -8.458, -16.6], [-9.267, -10.729, -16.67], [-9.27, -6.175, -16.647], [-5.229, -3.952, -16.637], [-5.249, -8.472, -16.608], [-1.232, -1.646, -16.624], [-9.89, -7.331, -14.443], [-1.898, -2.8, -14.452], [-11.219, -9.576, -14.448], [-7.234, -2.815, -14.428], [-3.32, -0.563, -14.465], [-4.615, -7.316, -14.324], [-7.257, -7.33, -14.452], [-4.622, -2.823, -14.358], [-5.946, -0.491, -14.359], [-5.895, -9.63, -14.279], [-8.61, -9.658, -14.36], [-8.594, -5.078, -14.29], [-3.244, -5.062, -14.282], [-5.934, -5.046, -14.338], [-0.621, -0.428, -14.183], [-5.832, -8.209, -12.139], [-8.5, -1.751, -12.203], [-10.31, -8.682, -12.069], [-6.083, -2.698, -12.044], [-2.66, -3.29, -12.077], [-3.766, -6.636, -11.998], [-4.07, -1.275, -11.995], [-8.131, -7.339, -11.914], [-5.914, -9.857, -10.204], [-6.124, -4.173, -10.06], [-10.088, -9.968, -10.008], [-8.024, -0.104, -10.075], [-8.076, -5.693, -10.089], [-3.964, 0.112, -10.024], [-2.039, -4.267, -9.934], [-4.11, -5.539, -9.857], [-6.03, -8.54, -8.077], [-10.063, -8.501, -8.034], [-6.042, -2.806, -8.026], [-2.033, -2.807, -7.998], [-4.021, -1.378, -8.045], [-8.035, -7.105, -8.054], [-8.057, -1.43, -8.016], [-4.056, -7.104, -7.997], [-8.029, -5.667, -6.022], [-10.037, -9.911, -6.022], [-4.015, -5.667, -6.022], [-6.022, -9.911, -6.022], [-4.015, 0.0, -6.022], [-6.022, -4.245, -6.022], [0.0, 0.0, -6.022], [-2.007, -4.245, -6.022], [-10.037, -8.5, -4.015], [-6.022, -8.5, -4.015], [-6.022, -2.833, -4.015], [-2.007, -2.833, -4.015], [-8.029, -7.089, -4.015], [-4.015, -7.089, -4.015], [-4.015, -1.422, -4.015], [-8.029, -1.422, -4.015], [-8.029, -5.667, -2.007], [-10.037, -9.911, -2.007], [-4.015, -5.667, -2.007], [-6.022, -9.911, -2.007], [-4.015, 0.0, -2.007], [-6.022, -4.245, -2.007], [0.0, 0.0, -2.007], [-2.007, -4.245, -2.007], [-10.037, -8.5, 0.0], [-6.022, -8.5, 0.0], [-6.022, -2.833, 0.0], [-2.007, -2.833, 0.0], [-8.029, -7.089, 0.0], [-4.015, -7.089, 0.0], [-4.015, -1.422, 0.0], [-8.029, -1.422, 0.0], [-8.029, -5.667, 2.007], [-10.037, -9.911, 2.007], [-4.015, -5.667, 2.007], [-6.022, -9.911, 2.007], [-4.015, 0.0, 2.007], [-6.022, -4.245, 2.007], [0.0, 0.0, 2.007], [-2.007, -4.245, 2.007], [-10.037, -8.5, 4.015], [-6.022, -8.5, 4.015], [-6.022, -2.833, 4.015], [-2.007, -2.833, 4.015], [-8.029, -7.089, 4.015], [-4.015, -7.089, 4.015], [-4.015, -1.422, 4.015], [-8.029, -1.422, 4.015], [-8.029, -5.667, 6.022], [-10.037, -9.911, 6.022], [-4.015, -5.667, 6.022], [-6.022, -9.911, 6.022], [-4.015, 0.0, 6.022], [-6.022, -4.245, 6.022], [0.0, 0.0, 6.022], [-2.007, -4.245, 6.022], [-8.078, -7.105, 7.995], [-4.051, -1.429, 8.015], [-4.027, -7.106, 8.052], [-8.044, -1.379, 8.044], [-6.055, -2.806, 7.997], [-2.036, -2.806, 8.025], [-6.056, -8.5, 8.033], [-10.053, -8.541, 8.076], [-8.138, -5.538, 9.853], [-6.067, -4.268, 9.932], [-7.993, 0.112, 10.022], [-4.075, -5.695, 10.086], [-4.022, -0.106, 10.075], [-6.087, -9.968, 10.005], [-2.125, -4.174, 10.058], [-9.944, -9.859, 10.201], [-4.139, -7.341, 11.913], [-8.11, -1.276, 11.992], [-7.807, -6.634, 11.994], [-6.7, -3.291, 12.072], [-2.096, -2.696, 12.039], [-6.319, -8.682, 12.064], [-4.514, -1.751, 12.195], [-9.863, -8.214, 12.138], [-4.673, -0.43, 14.176], [-1.954, -5.045, 14.334], [-7.294, -5.061, 14.277], [-4.615, -5.075, 14.284], [-4.632, -9.657, 14.357], [-9.947, -9.631, 14.278], [-1.967, -0.49, 14.354], [-8.672, -2.823, 14.356], [-3.277, -7.33, 14.447], [-8.665, -7.313, 14.324], [-7.371, -0.562, 14.462], [-3.255, -2.814, 14.422], [-7.243, -9.574, 14.44], [-5.949, -2.798, 14.447], [-5.912, -7.33, 14.436], [-5.285, -1.645, 16.619], [-9.303, -8.472, 16.605], [-9.282, -3.95, 16.636], [-5.294, -6.173, 16.638], [-5.292, -10.726, 16.666], [-3.94, -8.457, 16.597], [-2.612, -6.197, 16.597], [-7.949, -6.178, 16.57], [-2.622, -1.667, 16.591], [-7.947, -10.732, 16.603], [-3.932, -3.926, 16.595], [-7.979, -1.651, 16.609], [-10.651, -10.731, 16.6], [-6.633, -8.476, 16.608], [-6.631, -3.942, 16.593], [-5.95, -2.783, 18.856], [-1.937, -5.053, 18.873], [-9.966, -9.58, 18.86], [-5.948, -7.315, 18.867], [-1.939, -0.521, 18.873], [-7.293, -5.059, 18.872], [-3.273, -7.326, 18.878], [-7.296, -0.532, 18.883], [-7.302, -9.587, 18.881], [-3.286, -2.794, 18.876], [-4.632, -0.537, 18.872], [-8.641, -2.803, 18.876], [-8.641, -7.333, 18.858], [-4.623, -5.069, 18.877], [-4.626, -9.6, 18.876], [-7.959, -1.649, 21.144], [-3.946, -3.919, 21.135], [-3.942, -8.446, 21.144], [-7.958, -6.181, 21.13], [-7.964, -10.719, 21.129], [-9.307, -3.924, 21.128], [-5.282, -6.193, 21.123], [-5.29, -10.729, 21.121], [-9.308, -8.452, 21.12], [-5.293, -1.662, 21.126], [-10.655, -10.735, 21.128], [-2.622, -1.67, 21.131], [-2.619, -6.2, 21.144], [-6.634, -3.934, 21.12], [-6.637, -8.465, 21.128]]}}, {"contact_face": "(110)", "contact_strains_percent": [2.9, -0.2], "area_angstrom2": 91.0, "formula": "Al28As56Ga28Si60W30", "electron_barrier_eV": 0.82, "hole_barrier_eV": 0.92, "interface_energy_J_per_m2": 1.93, "rough_electron_barriers_at_the_semiconductors_upper_and_lower_faces_from_the_field_in_its_middle_eV": [0.6, 1.03], "k_mesh": [4, 2, 1], "largest_force_eV_per_angstrom": 0.067, "relaxation_settled": true, "thickest_mixed_layer_angstrom": 0.0, "contact_atoms": 90, "contact_atoms_over_3.6_angstrom_from_the_semiconductors": 60, "structure_from_the_learned_potential": {"lattice_angstrom": [[-8.029, 0.0, 0.0], [-4.015, -11.333, 0.0], [-2.066, -0.856, 41.993]], "species": ["Si", "Si", "Si", "Si", "Si", "Si", "Si", "Si", "W", "W", "Si", "Si", "W", "W", "W", "Si", "Si", "W", "W", "Si", "W", "Si", "W", "Si", "Si", "W", "Si", "Si", "Si", "Si", "Al", "Al", "Al", "As", "Al", "As", "As", "As", "As", "As", "As", "Ga", "As", "Ga", "Ga", "Ga", "Al", "Al", "Al", "Al", "As", "As", "As", "As", "Ga", "As", "Ga", "As", "Ga", "As", "Ga", "As", "Al", "Al", "Al", "Al", "As", "As", "As", "As", "Ga", "As", "Ga", "As", "Ga", "As", "Ga", "As", "Al", "Al", "Al", "Al", "As", "As", "As", "As", "Ga", "As", "Ga", "As", "Ga", "As", "Ga", "As", "Al", "Al", "Al", "Al", "As", "As", "As", "As", "Ga", "As", "Ga", "As", "Ga", "As", "Ga", "As", "As", "As", "As", "As", "Al", "Al", "Al", "Al", "Ga", "Ga", "Ga", "Ga", "As", "As", "As", "As", "Al", "As", "As", "As", "Al", "Al", "Al", "As", "As", "As", "As", "Ga", "Ga", "Ga", "Ga", "As", "Si", "Si", "W", "Si", "Si", "W", "W", "W", "Si", "Si", "Si", "Si", "W", "Si", "Si", "W", "W", "W", "W", "Si", "Si", "Si", "Si", "W", "Si", "Si", "Si", "Si", "Si", "Si", "Si", "Si", "Si", "Si", "Si", "Si", "Si", "Si", "Si", "Si", "W", "W", "W", "W", "W", "Si", "Si", "Si", "Si", "Si", "Si", "Si", "Si", "Si", "Si", "W", "W", "W", "W", "W"], "cartesian_positions_angstrom": [[-8.524, -8.492, -16.624], [-1.876, -1.692, -16.621], [-4.514, -1.694, -16.616], [-5.902, -8.491, -16.61], [-9.898, -6.228, -16.594], [-4.542, -6.229, -16.596], [-8.547, -3.966, -16.581], [-5.895, -3.962, -16.589], [-3.205, -8.504, -16.648], [-7.226, -1.684, -16.647], [-9.914, -10.763, -16.562], [-4.529, -10.761, -16.549], [-7.22, -10.755, -16.635], [-7.234, -6.23, -16.638], [-3.192, -3.956, -16.626], [-9.867, -8.463, -14.491], [-5.862, -1.678, -14.457], [-7.19, -3.925, -14.436], [-3.258, -6.266, -14.442], [-4.552, -8.521, -14.408], [-7.204, -8.504, -14.411], [-8.59, -1.694, -14.383], [-3.216, -1.68, -14.418], [-5.929, -6.192, -14.346], [-4.536, -3.998, -14.336], [-11.228, -10.761, -14.326], [-1.899, -4.032, -14.306], [-8.534, -10.75, -14.278], [-5.947, -10.762, -14.274], [-8.57, -6.141, -14.132], [-1.802, -2.586, -12.102], [-10.526, -8.906, -12.085], [-6.192, -2.983, -12.071], [-8.352, -7.413, -12.078], [-6.02, -8.426, -12.033], [-7.785, -1.047, -12.011], [-4.004, -6.978, -11.979], [-4.052, -1.643, -11.888], [-1.866, -4.213, -10.195], [-6.068, -9.876, -10.045], [-6.027, -4.3, -10.015], [-7.978, -5.759, -10.077], [-10.054, -9.948, -9.942], [-4.029, -0.006, -10.063], [-3.929, -5.565, -10.031], [-8.08, 0.09, -9.869], [-2.001, -2.881, -8.076], [-6.025, -2.84, -8.03], [-6.018, -8.479, -8.023], [-10.044, -8.477, -8.002], [-4.002, -7.052, -8.05], [-4.003, -1.446, -8.048], [-8.035, -7.102, -8.024], [-8.053, -1.457, -7.996], [-8.029, -5.667, -6.022], [-10.037, -9.911, -6.022], [-4.015, -5.667, -6.022], [-6.022, -9.911, -6.022], [-4.015, 0.0, -6.022], [-6.022, -4.245, -6.022], [0.0, 0.0, -6.022], [-2.007, -4.245, -6.022], [-10.037, -8.5, -4.015], [-6.022, -8.5, -4.015], [-6.022, -2.833, -4.015], [-2.007, -2.833, -4.015], [-8.029, -7.089, -4.015], [-4.015, -7.089, -4.015], [-4.015, -1.422, -4.015], [-8.029, -1.422, -4.015], [-8.029, -5.667, -2.007], [-10.037, -9.911, -2.007], [-4.015, -5.667, -2.007], [-6.022, -9.911, -2.007], [-4.015, 0.0, -2.007], [-6.022, -4.245, -2.007], [0.0, 0.0, -2.007], [-2.007, -4.245, -2.007], [-10.037, -8.5, 0.0], [-6.022, -8.5, 0.0], [-6.022, -2.833, 0.0], [-2.007, -2.833, 0.0], [-8.029, -7.089, 0.0], [-4.015, -7.089, 0.0], [-4.015, -1.422, 0.0], [-8.029, -1.422, 0.0], [-8.029, -5.667, 2.007], [-10.037, -9.911, 2.007], [-4.015, -5.667, 2.007], [-6.022, -9.911, 2.007], [-4.015, 0.0, 2.007], [-6.022, -4.245, 2.007], [0.0, 0.0, 2.007], [-2.007, -4.245, 2.007], [-10.037, -8.5, 4.015], [-6.022, -8.5, 4.015], [-6.022, -2.833, 4.015], [-2.007, -2.833, 4.015], [-8.029, -7.089, 4.015], [-4.015, -7.089, 4.015], [-4.015, -1.422, 4.015], [-8.029, -1.422, 4.015], [-8.029, -5.667, 6.022], [-10.037, -9.911, 6.022], [-4.015, -5.667, 6.022], [-6.022, -9.911, 6.022], [-4.015, 0.0, 6.022], [-6.022, -4.245, 6.022], [0.0, 0.0, 6.022], [-2.007, -4.245, 6.022], [-8.032, -7.103, 8.021], [-4.021, -1.415, 8.035], [-4.023, -7.105, 8.041], [-8.026, -1.427, 8.043], [-2.013, -2.832, 8.013], [-6.027, -8.505, 8.018], [-6.017, -2.844, 8.035], [-10.045, -8.501, 8.037], [-8.014, -5.677, 10.012], [-4.045, 0.04, 10.014], [-8.051, 0.02, 10.035], [-4.016, -5.724, 10.071], [-2.024, -4.304, 9.981], [-6.029, -9.892, 10.047], [-6.0, -4.278, 10.046], [-10.072, -9.892, 10.094], [-2.032, -2.774, 11.852], [-8.003, -1.488, 11.971], [-4.059, -1.394, 11.995], [-7.992, -7.123, 12.003], [-6.008, -2.867, 12.05], [-5.96, -8.507, 12.072], [-10.001, -8.46, 12.087], [-3.969, -7.059, 12.194], [-5.846, -10.006, 13.994], [-6.264, -4.348, 13.99], [-1.952, -3.949, 13.981], [-4.044, -5.391, 14.037], [-8.373, -5.842, 14.063], [-3.962, -0.067, 14.072], [-0.837, -0.914, 14.174], [-9.457, -9.224, 14.517], [-6.573, -2.531, 16.243], [-3.997, -7.103, 16.273], [-1.271, -2.557, 16.329], [-6.568, -7.084, 16.339], [-3.991, -2.543, 16.346], [-9.249, -7.06, 16.39], [-5.242, -0.251, 16.401], [-5.274, -4.799, 16.444], [-2.61, -4.84, 16.427], [-10.778, -9.319, 16.437], [-7.902, -0.266, 16.441], [-2.607, -0.3, 16.46], [-5.325, -9.366, 16.482], [-7.883, -9.307, 16.489], [-7.934, -4.796, 16.498], [-9.312, -9.34, 18.629], [-5.266, -7.069, 18.653], [-5.274, -2.539, 18.657], [-1.247, -0.291, 18.659], [-7.967, -7.07, 18.593], [-2.579, -2.546, 18.582], [-7.966, -2.547, 18.589], [-10.611, -7.069, 18.59], [-9.289, -4.803, 18.671], [-3.976, -0.283, 18.616], [-6.59, -0.287, 18.638], [-3.946, -4.807, 18.643], [-6.581, -4.806, 18.647], [-6.594, -9.341, 18.673], [-3.966, -9.338, 18.676], [-2.581, -0.284, 20.89], [-10.608, -9.344, 20.887], [-6.598, -7.076, 20.883], [-2.577, -4.811, 20.889], [-6.596, -2.548, 20.881], [-7.971, -0.284, 20.893], [-7.976, -9.344, 20.885], [-3.949, -7.076, 20.883], [-7.97, -4.812, 20.888], [-3.952, -2.546, 20.874], [-5.274, -0.274, 20.883], [-5.279, -9.345, 20.889], [-9.289, -7.082, 20.878], [-5.271, -4.813, 20.89], [-1.259, -2.544, 20.879], [-2.576, -2.548, 23.126], [-6.596, -0.284, 23.139], [-6.597, -9.349, 23.133], [-10.608, -7.08, 23.133], [-6.594, -4.817, 23.141], [-7.972, -2.548, 23.131], [-3.948, -0.283, 23.14], [-3.953, -9.349, 23.136], [-7.974, -7.08, 23.141], [-3.946, -4.817, 23.141], [-5.27, -2.548, 23.124], [-1.26, -0.279, 23.134], [-9.288, -9.35, 23.123], [-5.274, -7.081, 23.132], [-9.287, -4.813, 23.129]]}, "structure_relaxed_in_r2scan": {"lattice_angstrom": [[-8.029, 0.0, 0.0], [-4.015, -11.333, 0.0], [-2.135, -0.825, 41.989]], "species": ["Si", "Si", "Si", "Si", "Si", "Si", "Si", "Si", "W", "W", "Si", "Si", "W", "W", "W", "Si", "Si", "W", "W", "Si", "W", "Si", "W", "Si", "Si", "W", "Si", "Si", "Si", "Si", "Al", "Al", "Al", "As", "Al", "As", "As", "As", "As", "As", "As", "Ga", "As", "Ga", "Ga", "Ga", "Al", "Al", "Al", "Al", "As", "As", "As", "As", "Ga", "As", "Ga", "As", "Ga", "As", "Ga", "As", "Al", "Al", "Al", "Al", "As", "As", "As", "As", "Ga", "As", "Ga", "As", "Ga", "As", "Ga", "As", "Al", "Al", "Al", "Al", "As", "As", "As", "As", "Ga", "As", "Ga", "As", "Ga", "As", "Ga", "As", "Al", "Al", "Al", "Al", "As", "As", "As", "As", "Ga", "As", "Ga", "As", "Ga", "As", "Ga", "As", "As", "As", "As", "As", "Al", "Al", "Al", "Al", "Ga", "Ga", "Ga", "Ga", "As", "As", "As", "As", "Al", "As", "As", "As", "Al", "Al", "Al", "As", "As", "As", "As", "Ga", "Ga", "Ga", "Ga", "As", "Si", "Si", "W", "Si", "Si", "W", "W", "W", "Si", "Si", "Si", "Si", "W", "Si", "Si", "W", "W", "W", "W", "Si", "Si", "Si", "Si", "W", "Si", "Si", "Si", "Si", "Si", "Si", "Si", "Si", "Si", "Si", "Si", "Si", "Si", "Si", "Si", "Si", "W", "W", "W", "W", "W", "Si", "Si", "Si", "Si", "Si", "Si", "Si", "Si", "Si", "Si", "W", "W", "W", "W", "W"], "cartesian_positions_angstrom": [[-8.465, -8.549, -16.599], [-1.792, -1.738, -16.608], [-4.455, -1.75, -16.598], [-5.832, -8.548, -16.572], [-9.832, -6.284, -16.576], [-4.485, -6.273, -16.578], [-8.476, -4.002, -16.57], [-5.818, -4.013, -16.565], [-3.146, -8.554, -16.639], [-7.145, -1.728, -16.645], [-9.845, -10.81, -16.538], [-4.458, -10.805, -16.538], [-7.15, -10.819, -16.627], [-7.168, -6.295, -16.616], [-3.112, -3.996, -16.614], [-9.83, -8.52, -14.472], [-5.783, -1.718, -14.408], [-7.118, -3.967, -14.442], [-3.204, -6.292, -14.462], [-4.514, -8.561, -14.343], [-7.152, -8.59, -14.38], [-8.501, -1.765, -14.355], [-3.142, -1.743, -14.425], [-5.865, -6.227, -14.313], [-4.464, -4.037, -14.331], [-11.188, -10.793, -14.328], [-1.845, -4.053, -14.227], [-8.46, -10.818, -14.251], [-5.887, -10.817, -14.303], [-8.533, -6.117, -14.16], [-1.888, -2.556, -12.07], [-10.609, -8.913, -12.122], [-6.324, -2.981, -12.072], [-8.398, -7.389, -12.166], [-6.032, -8.341, -12.005], [-7.854, -1.036, -11.991], [-4.013, -6.938, -11.987], [-4.139, -1.675, -11.894], [-1.87, -4.206, -10.172], [-6.123, -9.828, -10.041], [-6.05, -4.287, -10.014], [-7.977, -5.779, -10.078], [-10.079, -9.92, -9.959], [-4.068, 0.001, -10.11], [-3.944, -5.538, -10.016], [-8.13, 0.138, -9.873], [-2.01, -2.86, -8.072], [-6.038, -2.829, -8.037], [-6.044, -8.467, -8.016], [-10.068, -8.473, -8.009], [-4.024, -7.04, -8.043], [-4.017, -1.421, -8.064], [-8.059, -7.095, -8.01], [-8.06, -1.429, -8.003], [-8.029, -5.667, -6.022], [-10.037, -9.911, -6.022], [-4.015, -5.667, -6.022], [-6.022, -9.911, -6.022], [-4.015, 0.0, -6.022], [-6.022, -4.245, -6.022], [0.0, 0.0, -6.022], [-2.007, -4.245, -6.022], [-10.037, -8.5, -4.015], [-6.022, -8.5, -4.015], [-6.022, -2.833, -4.015], [-2.007, -2.833, -4.015], [-8.029, -7.089, -4.015], [-4.015, -7.089, -4.015], [-4.015, -1.422, -4.015], [-8.029, -1.422, -4.015], [-8.029, -5.667, -2.007], [-10.037, -9.911, -2.007], [-4.015, -5.667, -2.007], [-6.022, -9.911, -2.007], [-4.015, 0.0, -2.007], [-6.022, -4.245, -2.007], [0.0, 0.0, -2.007], [-2.007, -4.245, -2.007], [-10.037, -8.5, 0.0], [-6.022, -8.5, 0.0], [-6.022, -2.833, 0.0], [-2.007, -2.833, 0.0], [-8.029, -7.089, 0.0], [-4.015, -7.089, 0.0], [-4.015, -1.422, 0.0], [-8.029, -1.422, 0.0], [-8.029, -5.667, 2.007], [-10.037, -9.911, 2.007], [-4.015, -5.667, 2.007], [-6.022, -9.911, 2.007], [-4.015, 0.0, 2.007], [-6.022, -4.245, 2.007], [0.0, 0.0, 2.007], [-2.007, -4.245, 2.007], [-10.037, -8.5, 4.015], [-6.022, -8.5, 4.015], [-6.022, -2.833, 4.015], [-2.007, -2.833, 4.015], [-8.029, -7.089, 4.015], [-4.015, -7.089, 4.015], [-4.015, -1.422, 4.015], [-8.029, -1.422, 4.015], [-8.029, -5.667, 6.022], [-10.037, -9.911, 6.022], [-4.015, -5.667, 6.022], [-6.022, -9.911, 6.022], [-4.015, 0.0, 6.022], [-6.022, -4.245, 6.022], [0.0, 0.0, 6.022], [-2.007, -4.245, 6.022], [-8.026, -7.094, 8.023], [-4.016, -1.387, 8.043], [-4.016, -7.102, 8.03], [-8.021, -1.398, 8.052], [-2.007, -2.817, 8.014], [-6.021, -8.502, 8.024], [-6.012, -2.826, 8.031], [-10.038, -8.496, 8.044], [-8.003, -5.674, 10.02], [-4.043, 0.09, 10.017], [-8.04, 0.06, 10.046], [-4.008, -5.74, 10.068], [-2.019, -4.314, 9.959], [-6.024, -9.853, 10.071], [-5.983, -4.292, 10.012], [-10.065, -9.833, 10.13], [-2.011, -2.765, 11.808], [-7.963, -1.504, 11.922], [-4.035, -1.396, 11.948], [-7.962, -7.036, 12.063], [-5.963, -2.894, 12.006], [-5.969, -8.494, 12.135], [-9.987, -8.377, 12.139], [-4.003, -6.978, 12.242], [-5.816, -10.073, 14.003], [-6.433, -4.098, 14.128], [-2.025, -3.862, 13.961], [-4.133, -5.214, 14.052], [-8.543, -5.78, 14.118], [-3.972, -0.197, 14.075], [-0.798, -0.963, 14.141], [-9.408, -9.283, 14.523], [-6.583, -2.545, 16.06], [-3.99, -7.126, 16.3], [-1.307, -2.565, 16.322], [-6.562, -7.104, 16.335], [-3.993, -2.576, 16.365], [-9.241, -7.07, 16.401], [-5.249, -0.303, 16.366], [-5.25, -4.88, 16.433], [-2.605, -4.89, 16.421], [-10.781, -9.317, 16.423], [-7.906, -0.288, 16.423], [-2.625, -0.308, 16.389], [-5.304, -9.384, 16.49], [-7.851, -9.321, 16.451], [-7.921, -4.821, 16.499], [-9.299, -9.377, 18.58], [-5.254, -7.097, 18.639], [-5.276, -2.586, 18.617], [-1.246, -0.318, 18.617], [-7.951, -7.092, 18.583], [-2.58, -2.559, 18.576], [-7.958, -2.576, 18.561], [-10.612, -7.092, 18.592], [-9.284, -4.82, 18.654], [-3.963, -0.315, 18.578], [-6.595, -0.334, 18.617], [-3.932, -4.843, 18.645], [-6.577, -4.842, 18.64], [-6.592, -9.364, 18.651], [-3.952, -9.37, 18.666], [-2.581, -0.306, 20.887], [-10.605, -9.37, 20.888], [-6.596, -7.102, 20.881], [-2.573, -4.832, 20.898], [-6.596, -2.571, 20.877], [-7.969, -0.309, 20.878], [-7.972, -9.372, 20.879], [-3.943, -7.104, 20.889], [-7.964, -4.834, 20.888], [-3.951, -2.574, 20.853], [-5.27, -0.299, 20.86], [-5.277, -9.371, 20.879], [-9.283, -7.112, 20.865], [-5.269, -4.84, 20.885], [-1.256, -2.566, 20.866], [-2.574, -2.564, 23.125], [-6.597, -0.306, 23.14], [-6.6, -9.37, 23.134], [-10.606, -7.1, 23.145], [-6.594, -4.837, 23.151], [-7.966, -2.565, 23.134], [-3.945, -0.306, 23.147], [-3.952, -9.372, 23.148], [-7.968, -7.106, 23.149], [-3.944, -4.837, 23.149], [-5.27, -2.57, 23.108], [-1.257, -0.297, 23.116], [-9.286, -9.373, 23.117], [-5.275, -7.1, 23.121], [-9.282, -4.841, 23.128]]}}, {"contact_face": "(001)", "contact_strains_percent": [3.9, -3.5], "area_angstrom2": 113.8, "formula": "Al35As75Ga40Si88W44", "electron_barrier_eV": 0.88, "hole_barrier_eV": 0.86, "interface_energy_J_per_m2": 2.0, "k_mesh": [4, 2, 1], "largest_force_eV_per_angstrom": 0.119, "relaxation_settled": true, "thickest_mixed_layer_angstrom": 0.0, "contact_atoms": 132, "contact_atoms_over_3.6_angstrom_from_the_semiconductors": 110, "structure_from_the_learned_potential": {"lattice_angstrom": [[-8.029, 5.667, 0.0], [-4.015, -11.333, 0.0], [-1.113, 4.375, 47.013]], "species": ["Si", "Si", "Si", "Si", "Si", "Si", "Si", "Si", "Si", "Si", "Si", "W", "W", "W", "W", "W", "W", "W", "W", "W", "W", "W", "Si", "Si", "Si", "Si", "Si", "Si", "Si", "Si", "Si", "Si", "Si", "As", "Ga", "Ga", "Ga", "As", "As", "As", "Ga", "As", "Ga", "Al", "As", "Al", "As", "Al", "Al", "Al", "As", "As", "As", "As", "As", "As", "As", "Ga", "As", "Ga", "Ga", "Ga", "Ga", "Al", "Al", "Al", "Al", "Al", "As", "As", "As", "As", "As", "Ga", "As", "Ga", "As", "Ga", "As", "Ga", "As", "Ga", "As", "Al", "Al", "Al", "Al", "Al", "As", "As", "As", "As", "As", "Ga", "As", "Ga", "As", "Ga", "As", "Ga", "As", "Ga", "As", "Al", "Al", "Al", "Al", "Al", "As", "As", "As", "As", "As", "Ga", "As", "Ga", "As", "Ga", "As", "Ga", "As", "Ga", "As", "Al", "Al", "Al", "Al", "Al", "As", "As", "As", "As", "As", "Ga", "As", "Ga", "As", "Ga", "As", "Ga", "As", "Ga", "As", "As", "As", "As", "As", "As", "Al", "Al", "Al", "Al", "Al", "Ga", "Ga", "Ga", "Ga", "As", "Ga", "As", "As", "As", "As", "As", "As", "As", "Al", "Al", "Al", "As", "Al", "As", "Al", "Ga", "Ga", "As", "As", "Ga", "As", "As", "Ga", "Ga", "As", "Si", "Si", "Si", "Si", "Si", "Si", "Si", "Si", "Si", "Si", "Si", "W", "W", "W", "W", "W", "W", "W", "W", "W", "W", "W", "Si", "Si", "Si", "Si", "Si", "Si", "Si", "Si", "Si", "Si", "Si", "Si", "Si", "Si", "Si", "Si", "Si", "Si", "Si", "Si", "Si", "Si", "W", "W", "W", "W", "W", "W", "W", "W", "W", "W", "W", "Si", "Si", "Si", "Si", "Si", "Si", "Si", "Si", "Si", "Si", "Si", "Si", "Si", "Si", "Si", "Si", "Si", "Si", "Si", "Si", "Si", "Si", "W", "W", "W", "W", "W", "W", "W", "W", "W", "W", "W", "Si", "Si", "Si", "Si", "Si", "Si", "Si", "Si", "Si", "Si", "Si"], "cartesian_positions_angstrom": [[-3.01, -7.922, -18.946], [-9.227, -4.832, -18.945], [-4.835, -5.34, -18.949], [-1.586, 1.35, -18.946], [-2.273, -3.292, -18.944], [-8.46, -0.187, -18.946], [-5.94, 1.866, -18.931], [-6.646, -2.766, -18.93], [-4.1, -0.704, -18.925], [-7.763, 4.449, -18.927], [-7.407, -7.408, -18.908], [-11.451, -4.567, -17.73], [-2.615, -5.607, -17.722], [-7.034, -5.087, -17.699], [-8.118, 2.127, -17.685], [-3.766, 1.629, -17.68], [-4.448, -3.042, -17.679], [-8.824, -2.5, -17.68], [-1.924, -0.965, -17.669], [-6.28, -0.469, -17.668], [-5.225, -7.663, -17.671], [-5.588, 4.21, -17.653], [-3.004, -7.932, -16.428], [-4.794, -5.416, -16.402], [-9.298, -4.723, -16.379], [-8.46, -0.224, -16.373], [-1.598, 1.397, -16.358], [-2.256, -3.309, -16.338], [-5.952, 1.896, -16.333], [-4.088, -0.732, -16.339], [-7.773, 4.454, -16.324], [-6.604, -2.922, -16.299], [-7.416, -7.274, -16.256], [-9.86, -4.642, -14.043], [-7.792, -6.026, -14.052], [-4.215, -5.306, -14.037], [-7.9, 5.307, -14.031], [-6.328, -3.978, -13.999], [-2.147, -3.991, -13.997], [-1.848, 1.146, -13.987], [-8.17, 0.192, -14.009], [-6.003, 1.407, -13.979], [-4.014, -0.091, -14.001], [-10.003, -2.851, -12.238], [-4.005, -7.048, -12.251], [-5.91, -8.579, -12.098], [-8.113, -1.312, -12.068], [-5.965, 2.81, -11.983], [-6.119, -2.707, -11.961], [-2.047, -2.741, -11.934], [-4.063, -1.394, -11.95], [-7.918, -7.224, -11.947], [-7.982, 4.151, -11.91], [-10.018, -4.217, -10.137], [-6.023, -4.249, -10.056], [-1.952, 1.408, -10.044], [-2.05, -4.249, -10.017], [-4.022, -5.712, -10.118], [-6.027, 1.396, -10.0], [-8.016, -5.668, -10.04], [-8.075, 0.02, -10.006], [-7.982, 5.671, -10.0], [-4.0, 0.035, -9.982], [-10.037, -2.851, -8.065], [-6.014, -8.5, -8.038], [-6.016, -2.843, -8.034], [-6.02, 2.835, -8.018], [-2.014, -2.83, -8.017], [-4.012, -7.092, -8.064], [-8.033, -1.438, -8.03], [-8.028, -7.088, -8.03], [-8.022, 4.238, -8.012], [-4.012, -1.424, -8.013], [-8.029, -5.667, -6.022], [-6.022, 1.422, -6.022], [-8.029, 0.0, -6.022], [-10.037, -4.245, -6.022], [-4.015, -5.667, -6.022], [-6.022, -9.911, -6.022], [-4.015, 0.0, -6.022], [-6.022, -4.245, -6.022], [0.0, 0.0, -6.022], [-2.007, -4.245, -6.022], [-6.022, 2.833, -4.015], [-10.037, -2.833, -4.015], [-6.022, -8.5, -4.015], [-6.022, -2.833, -4.015], [-2.007, -2.833, -4.015], [-8.029, -7.089, -4.015], [-8.029, -1.422, -4.015], [-4.015, -7.089, -4.015], [-4.015, -1.422, -4.015], [-8.029, 4.245, -4.015], [-8.029, -5.667, -2.007], [-6.022, 1.422, -2.007], [-8.029, 0.0, -2.007], [-10.037, -4.245, -2.007], [-4.015, -5.667, -2.007], [-6.022, -9.911, -2.007], [-4.015, 0.0, -2.007], [-6.022, -4.245, -2.007], [0.0, 0.0, -2.007], [-2.007, -4.245, -2.007], [-6.022, 2.833, 0.0], [-10.037, -2.833, 0.0], [-6.022, -8.5, 0.0], [-6.022, -2.833, 0.0], [-2.007, -2.833, 0.0], [-8.029, -7.089, 0.0], [-8.029, -1.422, 0.0], [-4.015, -7.089, 0.0], [-4.015, -1.422, 0.0], [-8.029, 4.245, 0.0], [-8.029, -5.667, 2.007], [-6.022, 1.422, 2.007], [-8.029, 0.0, 2.007], [-10.037, -4.245, 2.007], [-4.015, -5.667, 2.007], [-6.022, -9.911, 2.007], [-4.015, 0.0, 2.007], [-6.022, -4.245, 2.007], [0.0, 0.0, 2.007], [-2.007, -4.245, 2.007], [-6.022, 2.833, 4.015], [-10.037, -2.833, 4.015], [-6.022, -8.5, 4.015], [-6.022, -2.833, 4.015], [-2.007, -2.833, 4.015], [-8.029, -7.089, 4.015], [-8.029, -1.422, 4.015], [-4.015, -7.089, 4.015], [-4.015, -1.422, 4.015], [-8.029, 4.245, 4.015], [-8.029, -5.667, 6.022], [-6.022, 1.422, 6.022], [-8.029, 0.0, 6.022], [-10.037, -4.245, 6.022], [-4.015, -5.667, 6.022], [-6.022, -9.911, 6.022], [-4.015, 0.0, 6.022], [-6.022, -4.245, 6.022], [0.0, 0.0, 6.022], [-2.007, -4.245, 6.022], [-8.032, -1.424, 8.013], [-4.012, -1.429, 8.012], [-4.024, -7.104, 8.031], [-8.033, 4.246, 8.031], [-8.031, -7.092, 8.065], [-6.034, -2.83, 8.017], [-2.01, -2.832, 8.017], [-10.036, -2.843, 8.034], [-6.018, 2.833, 8.037], [-6.027, -8.519, 8.065], [-8.024, 0.034, 9.983], [-3.977, 0.001, 10.002], [-4.07, -5.646, 10.007], [-8.024, 5.663, 10.042], [-2.022, -4.271, 9.999], [-8.047, -5.712, 10.119], [-6.075, -4.249, 10.017], [-5.975, 1.407, 10.042], [-10.047, -4.249, 10.056], [-1.998, 1.448, 10.137], [-3.98, -1.519, 11.912], [-8.092, -1.393, 11.952], [-7.929, 4.106, 11.948], [-6.078, -2.741, 11.933], [-10.149, -2.704, 11.958], [-1.964, -2.859, 11.983], [-4.113, -6.977, 12.07], [-5.922, 2.75, 12.098], [-8.034, -7.05, 12.251], [-6.001, -8.519, 12.236], [-8.04, -0.091, 14.0], [-4.168, -5.472, 14.008], [-2.0, -4.262, 13.982], [-5.872, 1.14, 13.989], [-3.897, -0.362, 14.028], [-6.176, -3.992, 14.0], [-10.362, -3.978, 13.996], [-8.247, -5.303, 14.034], [-7.807, 5.303, 14.048], [-1.845, 1.021, 14.044], [-7.432, 4.053, 16.251], [-10.634, -2.934, 16.294], [-3.775, -1.22, 16.318], [-8.117, -0.738, 16.335], [-1.955, -3.778, 16.332], [-6.288, -3.319, 16.336], [-5.632, 1.387, 16.358], [-4.459, -5.895, 16.37], [-1.287, 0.934, 16.377], [-8.823, -5.426, 16.395], [-7.035, -7.943, 16.426], [-1.589, -1.46, 17.656], [-5.24, 3.665, 17.673], [-2.281, -6.14, 17.67], [-5.955, -0.97, 17.673], [-4.826, -8.174, 17.678], [-8.478, -3.047, 17.677], [-7.797, 1.625, 17.678], [-4.119, -3.544, 17.684], [-11.065, -5.094, 17.698], [-6.646, -5.613, 17.724], [-3.439, 1.093, 17.729], [-7.422, 3.921, 18.906], [-8.131, -0.708, 18.924], [-3.764, -1.222, 18.925], [-10.677, -2.77, 18.925], [-1.942, -3.805, 18.927], [-4.461, -5.859, 18.943], [-6.304, -3.296, 18.94], [-5.618, 1.346, 18.942], [-8.867, -5.346, 18.945], [-1.214, 0.83, 18.943], [-7.04, -7.926, 18.947], [-4.845, -8.185, 20.239], [-3.406, 1.089, 20.246], [-1.575, -1.484, 20.231], [-4.122, -3.539, 20.24], [-6.67, -5.606, 20.248], [-5.231, 3.667, 20.237], [-5.952, -0.974, 20.238], [-8.498, -3.031, 20.237], [-11.061, -5.093, 20.238], [-7.786, 1.611, 20.233], [-2.289, -6.122, 20.234], [-4.484, -5.862, 21.558], [-7.046, -7.922, 21.554], [-1.209, 0.837, 21.554], [-3.763, -1.226, 21.557], [-6.313, -3.285, 21.559], [-8.869, -5.347, 21.558], [-5.594, 1.352, 21.556], [-8.139, -0.71, 21.555], [-10.69, -2.771, 21.553], [-7.416, 3.928, 21.552], [-1.937, -3.8, 21.553], [-4.854, -8.18, 22.838], [-3.397, 1.092, 22.838], [-1.571, -1.484, 22.838], [-4.124, -3.546, 22.842], [-6.678, -5.606, 22.84], [-5.222, 3.668, 22.838], [-5.95, -0.969, 22.841], [-8.504, -3.03, 22.842], [-11.06, -5.09, 22.837], [-7.777, 1.607, 22.84], [-2.297, -6.121, 22.84], [-4.492, -5.864, 24.172], [-7.046, -7.924, 24.17], [-1.205, 0.833, 24.169], [-3.758, -1.228, 24.17], [-6.318, -3.288, 24.175], [-8.873, -5.348, 24.172], [-5.585, 1.349, 24.172], [-8.14, -0.712, 24.173], [-10.696, -2.772, 24.172], [-7.408, 3.924, 24.169], [-1.934, -3.802, 24.173], [-4.127, -3.544, 25.459], [-6.689, -5.603, 25.458], [-4.859, -8.181, 25.456], [-3.394, 1.094, 25.455], [-5.95, -0.969, 25.456], [-8.513, -3.028, 25.462], [-5.221, 3.669, 25.459], [-7.772, 1.608, 25.46], [-2.304, -6.118, 25.458], [-11.062, -5.088, 25.46], [-1.564, -1.483, 25.455], [-4.502, -5.864, 26.763], [-7.047, -7.927, 26.772], [-1.202, 0.842, 26.77], [-3.751, -1.227, 26.762], [-6.326, -3.287, 26.772], [-8.881, -5.342, 26.777], [-5.578, 1.35, 26.772], [-8.142, -0.713, 26.772], [-10.701, -2.772, 26.778], [-7.399, 3.924, 26.775], [-1.927, -3.805, 26.77]]}, "structure_relaxed_in_r2scan": {"lattice_angstrom": [[-8.029, 5.667, 0.0], [-4.015, -11.333, 0.0], [-1.112, 4.374, 46.99]], "species": ["Si", "Si", "Si", "Si", "Si", "Si", "Si", "Si", "Si", "Si", "Si", "W", "W", "W", "W", "W", "W", "W", "W", "W", "W", "W", "Si", "Si", "Si", "Si", "Si", "Si", "Si", "Si", "Si", "Si", "Si", "As", "Ga", "Ga", "Ga", "As", "As", "As", "Ga", "As", "Ga", "Al", "As", "Al", "As", "Al", "Al", "Al", "As", "As", "As", "As", "As", "As", "As", "Ga", "As", "Ga", "Ga", "Ga", "Ga", "Al", "Al", "Al", "Al", "Al", "As", "As", "As", "As", "As", "Ga", "As", "Ga", "As", "Ga", "As", "Ga", "As", "Ga", "As", "Al", "Al", "Al", "Al", "Al", "As", "As", "As", "As", "As", "Ga", "As", "Ga", "As", "Ga", "As", "Ga", "As", "Ga", "As", "Al", "Al", "Al", "Al", "Al", "As", "As", "As", "As", "As", "Ga", "As", "Ga", "As", "Ga", "As", "Ga", "As", "Ga", "As", "Al", "Al", "Al", "Al", "Al", "As", "As", "As", "As", "As", "Ga", "As", "Ga", "As", "Ga", "As", "Ga", "As", "Ga", "As", "As", "As", "As", "As", "As", "Al", "Al", "Al", "Al", "Al", "Ga", "Ga", "Ga", "Ga", "As", "Ga", "As", "As", "As", "As", "As", "As", "As", "Al", "Al", "Al", "As", "Al", "As", "Al", "Ga", "Ga", "As", "As", "Ga", "As", "As", "Ga", "Ga", "As", "Si", "Si", "Si", "Si", "Si", "Si", "Si", "Si", "Si", "Si", "Si", "W", "W", "W", "W", "W", "W", "W", "W", "W", "W", "W", "Si", "Si", "Si", "Si", "Si", "Si", "Si", "Si", "Si", "Si", "Si", "Si", "Si", "Si", "Si", "Si", "Si", "Si", "Si", "Si", "Si", "Si", "W", "W", "W", "W", "W", "W", "W", "W", "W", "W", "W", "Si", "Si", "Si", "Si", "Si", "Si", "Si", "Si", "Si", "Si", "Si", "Si", "Si", "Si", "Si", "Si", "Si", "Si", "Si", "Si", "Si", "Si", "W", "W", "W", "W", "W", "W", "W", "W", "W", "W", "W", "Si", "Si", "Si", "Si", "Si", "Si", "Si", "Si", "Si", "Si", "Si"], "cartesian_positions_angstrom": [[-3.011, -7.931, -18.896], [-9.231, -4.847, -18.937], [-4.837, -5.332, -18.931], [-1.581, 1.354, -18.939], [-2.276, -3.279, -18.935], [-8.465, -0.203, -18.93], [-5.956, 1.832, -18.93], [-6.658, -2.772, -18.909], [-4.081, -0.685, -18.915], [-7.759, 4.423, -18.914], [-7.397, -7.41, -18.895], [-11.445, -4.624, -17.722], [-2.619, -5.567, -17.719], [-7.042, -5.09, -17.688], [-8.13, 2.112, -17.67], [-3.769, 1.64, -17.679], [-4.457, -3.006, -17.666], [-8.824, -2.491, -17.616], [-1.904, -0.961, -17.655], [-6.272, -0.485, -17.67], [-5.225, -7.698, -17.621], [-5.574, 4.163, -17.64], [-3.011, -7.895, -16.358], [-4.823, -5.448, -16.394], [-9.275, -4.76, -16.38], [-8.435, -0.233, -16.361], [-1.622, 1.37, -16.361], [-2.261, -3.215, -16.315], [-5.984, 1.877, -16.328], [-4.059, -0.739, -16.312], [-7.771, 4.33, -16.27], [-6.605, -2.984, -16.241], [-7.411, -7.188, -16.197], [-9.871, -4.662, -14.046], [-7.776, -6.036, -14.021], [-4.192, -5.32, -14.071], [-7.907, 5.274, -14.026], [-6.311, -3.968, -13.985], [-2.141, -3.949, -14.015], [-1.844, 1.15, -14.0], [-8.182, 0.193, -14.017], [-6.011, 1.416, -13.992], [-4.016, -0.081, -14.0], [-10.016, -2.858, -12.25], [-4.002, -7.035, -12.247], [-5.908, -8.571, -12.108], [-8.133, -1.306, -12.068], [-5.969, 2.82, -11.991], [-6.126, -2.68, -11.958], [-2.058, -2.731, -11.933], [-4.069, -1.377, -11.948], [-7.92, -7.221, -11.921], [-7.987, 4.156, -11.895], [-10.025, -4.212, -10.135], [-6.027, -4.241, -10.059], [-1.956, 1.414, -10.047], [-2.057, -4.24, -10.016], [-4.025, -5.703, -10.118], [-6.037, 1.401, -10.005], [-8.021, -5.658, -10.03], [-8.084, 0.027, -10.011], [-7.987, 5.678, -9.992], [-4.005, 0.049, -9.982], [-10.037, -2.844, -8.065], [-6.013, -8.496, -8.041], [-6.017, -2.838, -8.036], [-6.022, 2.838, -8.021], [-2.018, -2.824, -8.016], [-4.013, -7.081, -8.061], [-8.033, -1.427, -8.031], [-8.03, -7.081, -8.024], [-8.024, 4.244, -8.009], [-4.014, -1.413, -8.014], [-8.029, -5.667, -6.022], [-6.022, 1.422, -6.022], [-8.029, 0.0, -6.022], [-10.037, -4.245, -6.022], [-4.015, -5.667, -6.022], [-6.022, -9.911, -6.022], [-4.015, 0.0, -6.022], [-6.022, -4.245, -6.022], [0.0, 0.0, -6.022], [-2.007, -4.245, -6.022], [-6.022, 2.833, -4.015], [-10.037, -2.833, -4.015], [-6.022, -8.5, -4.015], [-6.022, -2.833, -4.015], [-2.007, -2.833, -4.015], [-8.029, -7.089, -4.015], [-8.029, -1.422, -4.015], [-4.015, -7.089, -4.015], [-4.015, -1.422, -4.015], [-8.029, 4.245, -4.015], [-8.029, -5.667, -2.007], [-6.022, 1.422, -2.007], [-8.029, 0.0, -2.007], [-10.037, -4.245, -2.007], [-4.015, -5.667, -2.007], [-6.022, -9.911, -2.007], [-4.015, 0.0, -2.007], [-6.022, -4.245, -2.007], [0.0, 0.0, -2.007], [-2.007, -4.245, -2.007], [-6.022, 2.833, 0.0], [-10.037, -2.833, 0.0], [-6.022, -8.5, 0.0], [-6.022, -2.833, 0.0], [-2.007, -2.833, 0.0], [-8.029, -7.089, 0.0], [-8.029, -1.422, 0.0], [-4.015, -7.089, 0.0], [-4.015, -1.422, 0.0], [-8.029, 4.245, 0.0], [-8.029, -5.667, 2.007], [-6.022, 1.422, 2.007], [-8.029, 0.0, 2.007], [-10.037, -4.245, 2.007], [-4.015, -5.667, 2.007], [-6.022, -9.911, 2.007], [-4.015, 0.0, 2.007], [-6.022, -4.245, 2.007], [0.0, 0.0, 2.007], [-2.007, -4.245, 2.007], [-6.022, 2.833, 4.015], [-10.037, -2.833, 4.015], [-6.022, -8.5, 4.015], [-6.022, -2.833, 4.015], [-2.007, -2.833, 4.015], [-8.029, -7.089, 4.015], [-8.029, -1.422, 4.015], [-4.015, -7.089, 4.015], [-4.015, -1.422, 4.015], [-8.029, 4.245, 4.015], [-8.029, -5.667, 6.022], [-6.022, 1.422, 6.022], [-8.029, 0.0, 6.022], [-10.037, -4.245, 6.022], [-4.015, -5.667, 6.022], [-6.022, -9.911, 6.022], [-4.015, 0.0, 6.022], [-6.022, -4.245, 6.022], [0.0, 0.0, 6.022], [-2.007, -4.245, 6.022], [-8.033, -1.414, 8.014], [-4.012, -1.424, 8.008], [-4.022, -7.094, 8.031], [-8.033, 4.251, 8.024], [-8.031, -7.082, 8.061], [-6.036, -2.824, 8.017], [-2.01, -2.829, 8.021], [-10.036, -2.838, 8.036], [-6.016, 2.836, 8.042], [-6.026, -8.512, 8.066], [-8.026, 0.048, 9.982], [-3.978, 0.01, 9.992], [-4.076, -5.641, 10.011], [-8.027, 5.672, 10.03], [-2.028, -4.267, 10.005], [-8.046, -5.705, 10.118], [-6.079, -4.242, 10.015], [-5.977, 1.413, 10.048], [-10.048, -4.243, 10.058], [-2.002, 1.453, 10.134], [-3.982, -1.514, 11.895], [-8.093, -1.379, 11.947], [-7.928, 4.109, 11.922], [-6.083, -2.734, 11.933], [-10.15, -2.682, 11.958], [-1.964, -2.85, 11.992], [-4.128, -6.975, 12.067], [-5.917, 2.759, 12.109], [-8.026, -7.039, 12.246], [-6.01, -8.528, 12.25], [-8.043, -0.086, 14.002], [-4.181, -5.478, 14.018], [-2.01, -4.256, 13.992], [-5.871, 1.146, 14.002], [-3.905, -0.397, 14.027], [-6.169, -3.952, 14.015], [-10.337, -3.971, 13.984], [-8.22, -5.324, 14.072], [-7.788, 5.297, 14.02], [-1.854, 1.001, 14.045], [-7.427, 4.147, 16.195], [-10.636, -2.988, 16.241], [-3.772, -1.344, 16.27], [-8.09, -0.747, 16.313], [-1.987, -3.796, 16.328], [-6.293, -3.223, 16.316], [-5.651, 1.364, 16.364], [-4.436, -5.907, 16.36], [-1.26, 0.899, 16.38], [-8.857, -5.453, 16.394], [-7.041, -7.906, 16.359], [-1.575, -1.512, 17.64], [-5.241, 3.63, 17.622], [-2.273, -6.157, 17.671], [-5.935, -0.968, 17.657], [-4.826, -8.164, 17.617], [-8.488, -3.011, 17.668], [-7.8, 1.634, 17.68], [-4.132, -3.56, 17.67], [-11.072, -5.093, 17.689], [-6.651, -5.574, 17.719], [-3.43, 1.035, 17.724], [-7.413, 3.918, 18.895], [-8.112, -0.69, 18.916], [-3.761, -1.251, 18.915], [-10.688, -2.777, 18.91], [-1.958, -3.84, 18.931], [-4.467, -5.876, 18.93], [-6.307, -3.285, 18.936], [-5.611, 1.349, 18.94], [-8.868, -5.339, 18.932], [-1.218, 0.815, 18.938], [-7.042, -7.938, 18.897], [-4.853, -8.193, 20.223], [-3.404, 1.086, 20.233], [-1.57, -1.495, 20.23], [-4.126, -3.554, 20.242], [-6.672, -5.618, 20.231], [-5.222, 3.664, 20.222], [-5.946, -0.976, 20.236], [-8.501, -3.032, 20.235], [-11.06, -5.098, 20.236], [-7.782, 1.61, 20.23], [-2.289, -6.136, 20.23], [-4.483, -5.872, 21.542], [-7.044, -7.93, 21.535], [-1.209, 0.826, 21.536], [-3.761, -1.242, 21.549], [-6.31, -3.285, 21.552], [-8.866, -5.358, 21.537], [-5.591, 1.341, 21.543], [-8.139, -0.718, 21.549], [-10.691, -2.78, 21.539], [-7.412, 3.921, 21.538], [-1.933, -3.809, 21.547], [-4.854, -8.187, 22.823], [-3.398, 1.082, 22.826], [-1.569, -1.497, 22.827], [-4.125, -3.555, 22.837], [-6.678, -5.609, 22.825], [-5.22, 3.659, 22.823], [-5.947, -0.974, 22.833], [-8.504, -3.031, 22.83], [-11.059, -5.097, 22.824], [-7.775, 1.601, 22.832], [-2.3, -6.128, 22.83], [-4.492, -5.874, 24.165], [-7.044, -7.928, 24.156], [-1.206, 0.826, 24.159], [-3.757, -1.231, 24.166], [-6.316, -3.296, 24.17], [-8.868, -5.353, 24.16], [-5.585, 1.348, 24.165], [-8.139, -0.718, 24.166], [-10.694, -2.783, 24.162], [-7.409, 3.918, 24.16], [-1.934, -3.809, 24.169], [-4.125, -3.552, 25.457], [-6.686, -5.613, 25.448], [-4.857, -8.196, 25.441], [-3.392, 1.094, 25.44], [-5.947, -0.978, 25.455], [-8.508, -3.034, 25.453], [-5.219, 3.663, 25.444], [-7.772, 1.599, 25.454], [-2.304, -6.128, 25.453], [-11.057, -5.096, 25.444], [-1.563, -1.493, 25.45], [-4.5, -5.868, 26.758], [-7.041, -7.929, 26.755], [-1.207, 0.827, 26.75], [-3.753, -1.239, 26.759], [-6.318, -3.289, 26.769], [-8.877, -5.344, 26.76], [-5.582, 1.348, 26.757], [-8.141, -0.717, 26.755], [-10.695, -2.781, 26.76], [-7.399, 3.91, 26.761], [-1.933, -3.812, 26.769]]}}], "notes_on_the_results": {"notes": ["the search could add or remove atoms at the chemical potentials given, as if from a reservoir, and the interface energy includes what that gained; had the two crystals been their only source, with pure elements left over or the alloy's proportions shifted, the same cells would give 1.97 J/m², or less if those elements reacted in turn"]}, "run_times": ["structure search with the learned potential PET-MAD, 6 runs (194 to 282 atoms): 711 to 1,540 s each on 16 vCPUs (AMD EPYC, Intel Xeon).", "r²SCAN relaxation in our DFT code, 2 runs (228 to 282 atoms): 577 to 818 s each on 60 vCPUs (AMD EPYC).", "r²SCAN single point in our DFT code (228 atoms): 1,129 s on 60 vCPUs (Intel Xeon).", "r²SCAN relaxation in our DFT code, 2 runs (194 to 202 atoms): 414 to 1,109 s each on 16 vCPUs (Intel Xeon).", "r²SCAN single point in our DFT code (194 atoms): 235 s on 16 vCPUs (AMD EPYC).", "r²SCAN single point in our DFT code, 2 runs (202 to 282 atoms): 142 to 341 s each on 60 vCPUs (AMD EPYC, Intel Xeon)."]}